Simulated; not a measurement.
{"formula": "Ba2Ag2SeSF2", "space_group": "P4mm", "property": "electric field gradients and quadrupole couplings", "method": {"name": "r²SCAN", "program": "dft", "known_error": "In our tests on 74 crystals, 83 quadrupole couplings of various elements lay typically 10% from the measured ones, and within 25% four times in five, though small ones can be far off."}, "notes": ["The gradients are for atoms at rest. Vzz is the tensor's principal value of largest size. A coupling is the size of eQVzz/h, for the isotope's tabulated quadrupole moment Q (Stone, IAEA, INDC(NDS)-0833, 2021). A site's number counts its element's sites in the structure's order.", "The remaining notes are on the crystal's structure and ground state.", "r²SCAN puts Cu's and Ag's filled d levels too high, so such a compound's gap is typically 0.6 to 1.1 eV too narrow, and can close."], "values": {"sites": {"Ag": {"Vzz_1e21_V_per_m2": 1.01, "asymmetry": 0.22}, "Ba1": {"Vzz_1e21_V_per_m2": 2.61, "asymmetry": 0.0, "isotope": "137Ba", "quadrupole_coupling_size_MHz": 14.9, "highest_NQR_line_MHz": 7.43}, "Ba2": {"Vzz_1e21_V_per_m2": 2.24, "asymmetry": 0.0, "isotope": "137Ba", "quadrupole_coupling_size_MHz": 12.8, "highest_NQR_line_MHz": 6.4}, "Se": {"Vzz_1e21_V_per_m2": 7.68, "asymmetry": 0.0}, "S": {"Vzz_1e21_V_per_m2": 1.59, "asymmetry": 0.0, "Vzz_axis": "along c", "isotope": "33S", "quadrupole_coupling_size_MHz": 2.66, "highest_NQR_line_MHz": 1.33}, "F": {"Vzz_1e21_V_per_m2": 0.57, "asymmetry": 0.28}}}, "structure": {"cell": {"a": 4.297, "c": 9.445}, "sites": [["Ag", "2c", 0.5, 0, 0], ["Ba", "1a", 0, 0, 0.3258], ["Ba", "1b", 0.5, 0.5, 0.6508], ["Se", "1a", 0, 0, 0.8144], ["S", "1b", 0.5, 0.5, 0.1718], ["F", "2c", 0.5, 0, 0.4889]], "relaxed_in": "r²SCAN", "starting_structure": "a calculated one from the Open Quantum Materials Database"}, "ground_state": {"method": "r²SCAN", "program": "dft", "energy_above_hull_meV_per_atom": 2, "magnetic_order": "none"}, "notes_on_the_results": {"notes": ["By Löwdin's projections, S's p orbital along the axis of Vzz holds 1.63 electrons, and the two across it 1.64 each on average. These counts move charge from anions to cations, so they compare only between sites with like neighbours, and to about 0.03 electron. In our tests an imbalance of under 0.2 electron followed the gradient poorly."]}, "run_times": {"this_property": ["r²SCAN single point with electric field gradients (8 atoms, 216 k-points): 13 s on 4 vCPUs (AMD EPYC).", "r²SCAN single point (8 atoms, 216 k-points): 15 s on 4 vCPUs (AMD EPYC).", "Together these used 1.9 vCPU-minutes."]}}